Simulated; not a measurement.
{"formula": "In2CrF6", "space_group": "P-1", "property": "magnetic ground state among collinear orders", "method": {"name": "r²SCAN+U (U = 1 eV on Cr)", "program": "dft", "known_error": "On oxides and halides with a U in our tests, it told rightly whether a magnet has a net moment or is an antiferromagnet in 158 of 184, missed measured ordered moments by 0.3 μB on average, and gave an order to 10 of 11 that really have none. Its competing phases and elements may have used any of our builds. Put on one zero, their energies agreed within 0.13 meV per atom in nine of ten, but about one magnetic run in fifty ended in another state."}, "notes": ["The moments are spins alone, and a site's is that within a sphere whose radius is about 0.4 of its atom's shortest bond.", "In our tests on five chlorides and bromides, the gap in r²SCAN with a U was up to 1.5 eV too narrow. We have tested no fluoride, whose gap may be several eV too narrow."], "caution": "Some of these results are doubtful; see the notes after them.", "values": {"magnetic_order": "antiferromagnetic", "kind_of_order_is_decided_in_this_method": true, "net_moment_μB_per_formula_unit": 0.0, "site_moments_μB": {"Cr": [3.11, -3.11]}, "list_of_orders": [{"order": "the ground state's order (spins opposed in all of the Cr–Cr pairs at 5.10 Å, half at 5.26 Å and none at 6.51 Å)", "energy_meV_per_magnetic_atom": -1.0}, {"order": "spins opposed in none of the Cr–Cr pairs at 5.10 Å, half at 5.26 Å and none at 6.51 Å", "energy_meV_per_magnetic_atom": -0.9}, {"order": "spins opposed in none of the Cr–Cr pairs at 5.10 Å, half at 5.26 Å and all at 6.51 Å", "energy_meV_per_magnetic_atom": -0.7}, {"order": "spins opposed in all of the Cr–Cr pairs at 5.10 Å, half at 5.26 Å and all at 6.51 Å", "energy_meV_per_magnetic_atom": -0.6}, {"order": "parallel spins", "energy_meV_per_magnetic_atom": 0}]}, "structure": {"cell": {"a": 5.263, "b": 5.101, "c": 5.265, "alpha": 102.16, "beta": 95.75, "gamma": 85.65}, "sites": [["In", "2i", 0.3381, 0.3259, 0.5509], ["Cr", "1a", 0, 0, 0], ["F", "2i", 0.0373, 0.7324, 0.6607], ["F", "2i", 0.1711, 0.2736, 0.8737], ["F", "2i", 0.3687, 0.9448, 0.2792]], "relaxed_in": "r²SCAN+U (U = 1 eV on Cr)", "starting_structure": "a calculated one from the Alexandria database"}, "ground_state": {"method": "r²SCAN+U", "program": "dft", "energy_above_hull_meV_per_atom": 48}, "notes_on_the_results": {"notes": ["By their coarse meshes of k-points, the list's energies can be several meV off.", "Spins are opposed in all of the Cr–Cr pairs at 5.10 Å and in half at 5.26 Å. The spins form alternating (0 1 −1) layers, 4.0 Å apart.", "This is the lowest state found from 12 collinear starts. The list's distances and energies, per Cr, are from rougher runs with fewer k-points, on the structure relaxed from parallel spins. With the full k-points, and relaxed only where that promised a gain, this state lies 1.0 meV per Cr below parallel spins. Relaxing this order promised next to no gain, so its structure is the one to which the parallel start relaxed. The list leaves out further states, from −0.2 up.", "The electrons with a U may settle in several states, and this is the lowest that a search found in this cell."]}}